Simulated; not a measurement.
{"formula": "NbMn3", "space_group": "R-3m", "property": "electric field gradients and quadrupole couplings", "method": {"name": "r²SCAN", "program": "dft", "known_error": "In our tests on 74 crystals, none a known magnet or with a U, 83 quadrupole couplings lay typically 10% from the measured ones, but small ones can be far off, and in four salts with nearly degenerate d orbitals Fe's Mössbauer splittings were mostly 1.6 to 3 times too large."}, "notes": ["The gradients are for atoms at rest. Vzz is the tensor's principal value of largest size. A coupling is the size of eQVzz/h, for the isotope's tabulated quadrupole moment Q (Stone, IAEA, INDC(NDS)-0833, 2021). A site's number counts its element's sites in the structure's order.", "The remaining notes are on the crystal's structure and ground state.", "r²SCAN can give a metal moments that are too large, or that the real one lacks, and can choose the wrong order.", "r²SCAN's large moments on Mn made several metals' volumes over 5% too large in our tests."], "caution": "Some of these results are doubtful; see the notes after them.", "structure": {"cell": {"a": 5.001, "c": 24.087}, "sites": [["Nb", "3a", 0, 0, 0], ["Nb", "6c", 0, 0, 0.1409], ["Mn", "3b", 0, 0, 0.5], ["Mn", "6c", 0, 0, 0.3366], ["Mn", "18h", 0.1617, 0.8383, 0.2479]], "relaxed_in": "r²SCAN", "starting_structure": "a calculated one from the Alexandria database"}, "values": {"sites": {"Nb1": {"Vzz_1e21_V_per_m2": -4.69, "asymmetry": 0.02, "Vzz_axis": "at 27° to its shortest bond (to Mn)", "isotope": "93Nb", "quadrupole_coupling_size_MHz": 36.3, "highest_NQR_line_MHz": 6.05}, "Nb2": {"Vzz_1e21_V_per_m2": -1.88, "asymmetry": 0.82, "Vzz_axis": "towards a neighbouring Mn", "isotope": "93Nb", "quadrupole_coupling_size_MHz": 14.6, "highest_NQR_line_MHz": 2.29}, "Mn1": {"Vzz_1e21_V_per_m2": -3.55, "asymmetry": 0.26, "isotope": "55Mn", "quadrupole_coupling_size_MHz": 28.3, "highest_NQR_line_MHz": 8.39}, "Mn2": {"Vzz_1e21_V_per_m2": -2.85, "asymmetry": 0.14, "isotope": "55Mn", "quadrupole_coupling_size_MHz": 22.8, "highest_NQR_line_MHz": 6.8}, "Mn3": {"Vzz_1e21_V_per_m2": -2.68, "asymmetry": 0.48, "isotope": "55Mn", "quadrupole_coupling_size_MHz": 21.4, "highest_NQR_line_MHz": 6.17}}}, "ground_state": {"method": "r²SCAN", "program": "dft", "energy_above_hull_meV_per_atom": 122, "magnetic_order": "antiferromagnetic"}, "notes_on_the_results": {"notes": ["By Löwdin's projections, Nb1's d orbitals hold 4.49 electrons, and dxy + dx²−y² − (dxz + dyz)/2 − dz² is −0.10, with z along the axis of Vzz; Nb2's d orbitals hold 4.50 electrons, and dxy + dx²−y² − (dxz + dyz)/2 − dz² is −0.06, with z along the axis of Vzz. These counts move charge from anions to cations, so they compare only between sites with like neighbours, and to about 0.03 electron. A positive imbalance makes Vzz more positive, but uneven p orbitals, which aren't counted, often outweigh it.", "At Mn1, Mn2 and Mn3, a coarser mesh of k-points may change the gradient by up to a quarter, or by 0.04 × 10²¹ V/m² where it is small.", "The gradients are those of the magnetic state, whose order, uneven filling of the orbitals or slight distortion can give a site a gradient or an asymmetry that the structure's symmetry forbids. Where it makes a site's atoms differ, the largest is given. Vzz runs from −2.68 to +1.86 at Mn3. An NQR line leaves out the hyperfine field of that order, which would split it.", "Where the asymmetry is near 1, Vzz's sign and axis say little.", "The remaining notes are on the crystal's structure and ground state.", "Another structure of this formula, one built by analogy with a form of NbNi₃, in space group Pmmn, lies 21 meV per atom below the crystal.", "In its magnetic order, a distortion strains the crystal by up to 1.5% and shifts atoms by up to 0.09 Å, which is averaged out in the structure that is given."]}, "run_times": {"this_property": ["r²SCAN single point with electric field gradients, 2 runs (24 atoms, spin-polarised): 56 s (270 k-points) and 4.6 min (588 k-points) on 16 vCPUs.", "r²SCAN single point (24 atoms, 270 k-points, spin-polarised): 70 s on 16 vCPUs (AMD EPYC).", "Together these used 1.8 vCPU-hours."]}}